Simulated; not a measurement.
{"formula": "Tl6MnNbS8", "space_group": "P-43m", "property": "relaxed structure and formation energy", "method": {"name": "r²SCAN+rVV10", "program": "our DFT code"}, "notes": ["A learned potential took the relaxation's first steps, and DFT finished it. No distortion of lower symmetry was looked for, except any that an order of spins or orbitals brings, so the crystal may be unstable against one.", "The values with spin–orbit coupling rest on a further run, with no atom moved and the spins started along c. All the others leave it out. In our tests on six compounds, our DFT code and VASP differed by 0.01 eV per atom on average in the coupling's effect on the formation energy.", "The hull is built from a list of measured and predicted phases of these elements, in the same method. Most of those were relaxed by a learned potential and then loosely by DFT, which in a few left the potential's cell as it was.", "In our tests the cohesive energies of 22 transition metals missed by 0.4 eV per atom on average, and a compound carries its elements' errors in proportion.", "Without spin–orbit coupling, which lowers free atoms of Tl, Pb, Bi and Po, the cohesive energy is too high.", "A label such as Tl1 counts that element's sites, in the structure's order.", "Our list of phases has no other structure of this formula, so none was compared.", "Its two gaps alone don't show whether spin–orbit coupling has inverted the bands.", "r²SCAN+rVV10 can choose the wrong magnetic order, or give one to a crystal that really has none."], "caution": "Some of these results are doubtful; see the notes after them.", "structure": {"cell": {"a": 7.557}, "sites": [["Tl", "3c", 0, 0.5, 0.5], ["Tl", "3d", 0.5, 0, 0], ["Mn", "1a", 0, 0, 0], ["Nb", "1b", 0.5, 0.5, 0.5], ["S", "4e", 0.1613, 0.1613, 0.1613], ["S", "4e", 0.6743, 0.6743, 0.6743]], "relaxed_in": "r²SCAN+rVV10", "before_relaxation": {"source": "a calculated one, made by putting other elements into a structure from the Materials Project or the Crystallography Open Database and relaxing it with the learned potential PET-OMat", "space_group": "P-43m", "cell": {"a": 7.752}, "sites": [["Tl", "3c", 0, 0.5, 0.5], ["Tl", "3d", 0.5, 0, 0], ["Mn", "1a", 0, 0, 0], ["Nb", "1b", 0.5, 0.5, 0.5], ["S", "4e", 0.1572, 0.1572, 0.1572], ["S", "4e", 0.6711, 0.6711, 0.6711]]}}, "values": {"formation_energy_eV_per_atom": -0.61, "energy_above_hull_meV_per_atom": 46, "cohesive_energy_eV_per_atom": 3.67, "band_gap_eV": 0.12, "density_g_per_cm3": 6.28, "volume_Å3_per_atom": 26.97, "magnetic_order": "ferromagnetic", "kind_of_order_is_decided_in_this_method": true, "net_moment_μB_per_formula_unit": 2.0, "formation_energy_with_spin_orbit_eV_per_atom": -0.555, "band_gap_with_spin_orbit_eV": 0.06, "dimensions_of_bonding": 3, "is_polar": false, "nearest_neighbours_Å": {"Mn–S": 2.11, "Nb–S": 2.28, "Tl–S": 3.09}, "neighbours": {"Tl1": "4 S at 3.09 Å, 4 Tl at 3.78 Å and 2 Nb at 3.78 Å", "Tl2": "4 S at 3.09 Å, 4 Tl at 3.78 Å and 2 Mn at 3.78 Å", "Mn": "4 S at 2.11 Å [MnS₄ tetrahedron]", "Nb": "4 S at 2.28 Å [NbS₄ tetrahedron]", "S1": "1 Mn at 2.11 Å and 3 Tl at 3.09 Å", "S2": "1 Nb at 2.28 Å and 3 Tl at 3.09 Å"}, "lowest_mixture_of_other_formulas": [{"formula": "Tl3NbS4", "space_group": "I-43m", "share_of_atoms": 0.5, "formation_energy_eV_per_atom": -0.772, "structure_is_from": "the Materials Project"}, {"formula": "Tl4S3", "space_group": "P2_1/c", "share_of_atoms": 0.219, "formation_energy_eV_per_atom": -0.371, "structure_is_from": "the Materials Project"}, {"formula": "MnS2", "space_group": "P-3m1", "share_of_atoms": 0.188, "formation_energy_eV_per_atom": -0.8, "structure_is_by_analogy": true}, {"formula": "Tl2S", "space_group": "P3", "share_of_atoms": 0.094, "formation_energy_eV_per_atom": -0.418, "structure_is_from": "the Materials Project"}], "energy_above_that_mixture_meV_per_atom": 46}, "notes_on_the_results": {"notes": ["Through its 4 S, Tl1 shares edges with 2 Nb, and corners with 8 Tl (Tl–S–Tl 120°). Through its 4 S, Tl2 shares edges with 2 Mn, and corners with 8 Tl (Tl–S–Tl 120°). Through its 4 S, Mn shares edges with 6 Tl. Through its 4 S, Nb shares edges with 6 Tl.", "The formation energy is relative to hcp Tl, antiferromagnetic δ-Mn (lower in r²SCAN+rVV10 than its usual form), bcc Nb and orthorhombic S₈.", "The gap depends on the magnetic order: on the k-points of the final runs in r²SCAN+rVV10, an order with opposed spins at +7.7 meV per Mn has a gap about 0.9 eV wider than the given order's.", "Whether the band gap is direct is left open, since the calculated cell is nearly 2 copies of a smaller one, whose bands it folds together.", "Calculated moments can open a gap as narrow as this crystal's in one that is really a metal, as r²SCAN's do in TaSe₂, though a real gap may also be wider."], "on_the_method": {"known_error": "On compounds with a large volume per atom in our tests, it missed measured formation enthalpies by 0.06 eV per atom and volumes by 1.7% on average. Its competing phases and elements may have used any of our builds. Put on one zero, their energies agreed within 0.13 meV per atom in nine of ten, but about one magnetic run in fifty ended in another state."}}, "run_times": {"relaxation_and_ground_state": ["The learned potential PET-OMat, first guess at the structure, which DFT may not use (16 atoms): 8 s on 4 vCPUs (AMD EPYC).", "Our DFT code, r²SCAN+rVV10 single point, 3 runs (16 atoms): from 10 s (32 k-points, light settings) to 25 s (32 k-points, spin-polarised, light settings) on 4 vCPUs (Intel Xeon), summing to 58 s.", "Our DFT code, r²SCAN+rVV10 single point, 8 runs (spin-polarised): from 9 s (32 atoms, 16 k-points, light settings) to 36 s (32 atoms, 64 k-points, light settings) on 16 vCPUs (Intel Xeon), summing to 2.4 min.", "Our DFT code, r²SCAN+rVV10 relaxation, 5 runs (spin-polarised): from 11 s (16 atoms, 5×5×5 k-mesh, 2 steps) to 33 s (32 atoms, 4×4×4 k-mesh, 2 steps) on 16 vCPUs (Intel Xeon), summing to 99 s.", "Our DFT code, r²SCAN+rVV10 relaxation (32 atoms, 16 k-points, spin-polarised, 4 steps): 5.4 min on 16 vCPUs (AMD EPYC).", "Our DFT code, r²SCAN+rVV10 relaxation (32 atoms, 4×4×4 k-mesh, spin-polarised, 2 steps): 3.5 min on 32 vCPUs (Intel Xeon).", "Our DFT code, r²SCAN+rVV10 single point (32 atoms, 4×4×4 k-mesh, spin-polarised): 3.5 min on 16 vCPUs (Intel Xeon).", "Our DFT code, r²SCAN+rVV10 single point with band energies, 4 runs (16 atoms, spin-polarised): from 13 s (128 k-points, bands at 2 k-points) to 21 s (128 k-points, bands at 19 k-points) on 16 vCPUs (Intel Xeon), summing to 64 s.", "Our DFT code, r²SCAN+rVV10+SOC single point with band energies, 2 runs (16 atoms, 32 k-points): 22 s (with a search for the band edges over many further k-points) and 31 s (bands at 9 k-points) on 16 vCPUs.", "Together these used 5.9 vCPU-hours."]}}